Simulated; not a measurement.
{"formula": "Ba2ZnSb2", "space_group": "Ibam", "property": "point defect", "of": {"defect": "K on Ba's site"}, "method": {"name": "HSE06 supercell at one k-point, with the atoms held where r²SCAN+rVV10 left them after a search in PBEsol, and corrected for its size", "program": "VASP 6.6.1, with our DFT code for the band gap and the permittivities, and pydefect 0.10.1 for the correction", "known_error": "Only two deep acceptors' levels were checked, which were 0.06 and 0.13 eV deeper than measured."}, "notes": ["Charges from +1 to −1 were calculated, in a supercell of 50 atoms whose images lie 13.1 Å apart. There, at one mean-value k-point, away from Γ, VASP relaxed eight defect structures with PBEsol, and then, with r²SCAN+rVV10, the best at each charge that the defect held. A relaxation stops, often at its first step in the second functional, once it is predicted to gain under 4 meV more in the first or 8 meV in the second, and that gain is counted. One that runs out of steps may have up to 50 meV left. The size correction (after Kumagai and Oba) uses a static permittivity of 16 to 23 by axis.", "Only the nearest neighbours are listed, so longer bonds may be left out.", "A shallow level's depth isn't the hybrid's own, since the model takes its mass and permittivity from the study in r²SCAN.", "The remaining notes are on the crystal's structure and ground state.", "Without spin–orbit coupling, a narrow gap in r²SCAN+rVV10 of a compound of Sb, Te, Hg or Tl can be too wide as well as too narrow.", "With spin–orbit coupling a gap in r²SCAN+rVV10 is usually too narrow, so it needn't be nearer the real one than the gap without."], "caution": "Some of these results are doubtful; see the notes after them.", "values": {"host_band_gap_eV": 0.8, "stable_charges": [0, -1], "transition_levels": [{"charges": "0/-1", "above_valence_band_eV": 0.02, "below_conduction_band_eV": 0.78, "kind": "shallow acceptor"}]}, "structure": {"cell": {"a": 7.197, "b": 14.161, "c": 6.966}, "sites": [["Ba", "8j", 0.2038, 0.3632, 0], ["Zn", "4a", 0, 0, 0.25], ["Sb", "8j", 0.2054, 0.1104, 0]], "relaxed_in": "r²SCAN+rVV10", "starting_structure": "a measured one from the Crystallography Open Database"}, "ground_state": {"method": "r²SCAN+rVV10", "program": "our DFT code", "energy_above_hull_meV_per_atom": 0, "magnetic_order": "none"}, "notes_on_the_results": {"notes": ["VASP then ran HSE06 on two of the defect's structures and on the perfect cell, with the atoms held. Those are the states that were stable in r²SCAN or might become so, and the hybrid hasn't tested any other charge. The valence-band top is the perfect cell's highest level, moved by r²SCAN's step from its k-point to the true top, and the gap of 0.8 eV is HSE06's by our DFT code. These values leave out spin–orbit coupling, which narrows the ground state's gap by 0.20 eV.", "As the Fermi level rises through the gap, the defect's charge goes from 0 to −1. (0/−1) is shallow: no deeper state of its hole was found, and a hydrogen-like model with a calculated band mass of 0.47 free-electron masses binds it by roughly 0.019 eV. No positive state was found to be stable in the gap.", "Counting from the valence-band top, the study from r²SCAN+rVV10's energies, in the same gap, has (0/−1) shallow, about 0.019 eV from the valence-band top by a hydrogen-like model.", "At a charge of −1, it has 2 Zn at 3.33 Å, 6 Sb at 3.55 to 3.71 Å and 2 Ba at 4.44 Å, where Ba had 2 Zn at 3.37 Å, 6 Sb at 3.56 to 3.63 Å and 2 Ba at 4.55 Å.", "In HSE06 some of the charge is in a band at a charge of 0, so that state is left out.", "These further numbers aren't settled. A state at a charge of 0 isn't counted, since some of the charge is in a band. If it is counted, then by HSE06's own states, at 0 and −1, (0/−1) lies 0.05 eV above the valence-band top. The energy of so spread a hole depends on the cell. At its one k-point, the perfect crystal's highest filled level lies 0.14 eV below the valence-band top, and the hole gains up to 0.07 eV by exchange with itself."]}, "run_times": {"this_property": ["Our DFT code, r²SCAN single point, 2 runs (10 atoms): 12 s (32 k-points) and 15 s (128 k-points) on 4 vCPUs (AMD EPYC).", "Our DFT code, r²SCAN single point with band energies (10 atoms, 72 k-points, bands at 80 k-points): 10 s on 16 vCPUs (AMD EPYC).", "Our DFT code, r²SCAN single point with band energies, 2 runs (10 atoms): 9 s (48 k-points, bands at 4 k-points) and 18 s (72 k-points, bands at 22 k-points) on 4 vCPUs.", "Our DFT code, HSE06 single point with band energies (10 atoms, 48 k-points, bands at 2 k-points): 3.6 min on 16 vCPUs (AMD EPYC).", "Our DFT code, r²SCAN DFPT Γ-point phonons, permittivity and Born charges with their ground state (10 atoms, 128 k-points, further k-points of its own for the field's response): 8.3 min on 4 vCPUs (Intel Xeon 6975P-C).", "pydefect, finite-size charge corrections, 8 runs: 2 to 4 s each on 4 vCPUs, summing to 23 s.", "Its runs, timed or not, include those on the perfect crystal, and the semilocal search for the defect's structures."]}}